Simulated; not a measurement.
{"subject": "Diffusion of one Ru adatom on Cu(100) with Sb in a quarter of its top layer", "series": ["Adatoms on Cu(100) with Sb in a quarter of its top layer, in which the adatom changes", "Ru adatoms on Cu(100), with a solute in a quarter of its top layer, in which the solute changes"], "substrate": "The cell has Cu₇₆Sb₄ and one adatom, in 10.07 × 10.07 Å at 90°, and is 22.6 Å high. It was cut from the fcc crystal (a = 3.561 Å in r²SCAN+rVV10), with close-packed rows along x, and its lowest 32 atoms are held. The added element's arrangement is a chosen model, p(2×2), and wasn't compared with others, such as mixed, clustered or misfitted ones. The clean slab was relaxed in each semilocal method, also from one random shake, which found nothing lower by over 0.02 eV. No other reconstruction was tried, whatever the real face does.", "method": {"r²SCAN+rVV10": "Plane-wave PAW in the DFT code, with a cutoff of 450 eV (the middle of a smooth one), 3 × 3 k-points centred on Γ, Gaussian smearing of 0.15 eV extrapolated to zero, and a dipole correction. Spin is collinear, with a free moment. Each site and saddle is converged to 0.03 eV/Å on DFT's own forces, and each saddle's DFT curvature along its path is negative or nearly zero, unless a doubt says otherwise. Forces had an SCF tolerance of 1e-6 eV an atom, which is looser than the default. Each energy had the default, and the program's search for lower electronic states.", "PBEsol": "Converged in the same way at its own lattice constant (+0.1%), with a cutoff of 420 eV. r²SCAN+rVV10's points didn't give its barriers, so it had a search of its own, from those paths.", "RPBE": "Converged in the same way at its own lattice constant (+3.2%), with a cutoff of 420 eV. r²SCAN+rVV10's points didn't give its barriers, so it had a search of its own, from those paths.", "search": "The learned potential PET-MAD-S v1.6.0 and then PET-OMat-S v1.0.0, corrected to this case's 64 r²SCAN+rVV10 points, proposed the structures. From 9 unlike places it found 1 site and traced 2 paths between sites, and 5 exchanges with one surface atom, of which DFT followed the lowest if it came within about 0.6 eV of the hops. Every energy here is DFT's, but which sites a saddle joins, and the stability of each point in other directions, rest on that corrected potential.", "left_out": "The energies have no zero-point or thermal part, and no spin–orbit coupling. The cell is neutral, and the surface has no defects but those named."}, "known_errors": ["No measurement on a strained, capped, alloyed or partly covered metal was compared. Against 87 measured barriers on flat faces, mostly of metals, r²SCAN+rVV10's median error is 26% (0.08 eV), more often too high than too low, which misses our mark of 20%. Between cases that share an adatom or a substrate and differ by over 0.1 eV, it has the right order in 169 of 186 pairs, with a mean error of 47% of the mean difference. The measurements have errors too, and those of different laboratories sometimes differ severalfold. On the 67 that all three have, the median errors are 25% in r²SCAN+rVV10, 26% in PBEsol and 19% in RPBE.", "Against 26 measured adsorption energies of metal atoms, nearly all on metals, r²SCAN+rVV10's median error is 26% (0.53 eV; always guessing the measured median gives 15%), and it binds too strongly in 21. That misses our mark of 10%.", "A harder search from other starts, begun on another potential, was made for 24 random cases of this sort. It changed none of 31 barriers by over 0.03 eV, and 2 more had a value in only one of the searches. Rearranged structures are only met by chance, and it met one over 0.1 eV below the usual search's lowest in 1 of those cases. In one its lowest site was 1.6 eV (20%) higher.", "In 15 random cases on flat metals, two more layers with a finer k-mesh and more vacuum changed barriers by a mean of 0.01 eV (2% of their mean size) and at most 0.03 eV, and adsorption energies by a mean of 0.04 eV (1% or less of their mean size) and at most 0.14 eV. In 1 case the larger cell gave no barrier. In one more the two cells' lowest sites were unlike structures, 2.8 eV apart.", "In 11 random cases on flat metals, a wider cell changed barriers by a mean of 0.01 eV (3% of their mean size) and at most 0.07 eV, and adsorption energies by a mean of 0.04 eV (1% of their mean size) and at most 0.11 eV. In one more the two cells' lowest sites were unlike structures, 1.1 eV apart."], "meanings": "An adsorption energy is from the clean slab and the free atom, and is negative where the atom binds. A barrier for hopping is the highest saddle on the lowest route that was found from the adatom's lowest site to a copy of it, less that site's energy. A structure counts as rearranged, and not as a site, if an atom of the slab has left its place, or if the adatom lies over 2 Å below where it would touch the slab from above (by covalent radii). In an exchange the adatom takes a surface atom's place, and that atom becomes the adatom. Its barrier also counts from the lowest site.", "doubts": ["Some of these results are doubtful; see the notes after them."], "energies_eV": {"barrier for exchange with a surface atom": {"RPBE": 0.102}, "adsorption energy": {"r²SCAN+rVV10": -3.519, "PBEsol": -4.243, "RPBE": -2.954}, "energy after an exchange, from the adatom's lowest site": {"r²SCAN+rVV10": -2.079}, "adsorption energy in the rearranged structure": {"r²SCAN+rVV10": -5.701}}, "not_found": ["r²SCAN+rVV10 has no barrier for hopping in the easiest direction, as it didn't converge on a saddle at the top of the path.", "PBEsol has no barrier for hopping in the easiest direction, as the paths that were tried lead down into a rearranged structure.", "RPBE has no barrier for hopping in the easiest direction, as it didn't converge on a saddle at the top of the path.", "r²SCAN+rVV10 has no barrier for exchange with a surface atom, as it didn't converge on a saddle at the top of the path."], "agreement_between_methods": ["The adsorption energy spans 1.289 eV among these 3 methods, or 36% of their mean size.", "They agree on the sign of each energy that more than one of them gives."], "sites_and_saddles_in_r²SCAN+rVV10": {"lowest site": {"place": "0.4 Å from a fourfold hollow", "nearest_neighbours_A": "1 Cu at 2.42, 2 Cu at 2.52, 1 Sb at 2.58", "height_over_the_clean_slab's_outermost_atom_A": 1.18, "most_displaced_atom_of_the_slab": "Sb, by 0.24 Å", "adatom's_Bader_charge_e": -0.03, "adatom's_Hirshfeld_moment_muB": 2.02, "cell's_moment_muB": 2.19, "change_in_the_work_function_eV": -0.28, "atoms_around_the_adatom_A": "Ru 0.00 0.00 0.00; Cu -1.06 -1.05 -1.90; Cu 1.53 -0.95 -1.77; Cu -0.95 1.53 -1.77; Sb 1.66 1.66 -1.06; Cu 0.27 0.28 -3.56; Sb 1.51 -3.46 -1.13; Sb -3.46 1.52 -1.14; Cu -0.99 -3.54 -1.80; Cu -3.54 -0.99 -1.80"}, "end of the exchange": {"energy_over_the_lowest_site_eV": -2.079, "nearest_neighbours_A": "2 Cu at 2.46, 1 Sb at 2.50, 2 Cu at 2.52, 1 Cu at 2.54, 2 Cu at 2.57, 1 Cu at 2.58", "height_over_the_clean_slab's_outermost_atom_A": -0.61, "most_displaced_atom_of_the_slab": "Sb, by 2.10 Å, with its neighbours 1 Ru at 2.50, 2 Cu at 2.62, 1 Cu at 2.67 Å", "place": "in the place of the atom that it pushed out", "adatom's_Bader_charge_e": -0.29, "adatom's_Hirshfeld_moment_muB": 0.0, "change_in_the_work_function_eV": 0.09, "atoms_around_the_adatom_A": "Ru 0.00 0.00 0.00; Cu -2.46 0.05 0.01; Cu -0.05 2.46 0.01; Sb 1.14 -1.14 1.92; Cu 1.26 1.27 -1.78; Cu -1.27 -1.26 -1.78; Cu 1.26 -1.26 -1.81; Cu -0.05 -2.56 0.07; Cu 2.57 0.06 0.07; Cu -1.29 1.29 -1.82; Cu 2.48 -2.48 0.04; Cu -2.53 -2.45 -0.03; Cu 2.45 2.53 -0.03; Cu -0.02 0.02 -3.56; Cu -2.53 2.53 -0.04"}, "rearranged structure": {"energy_over_the_lowest_site_eV": -2.183, "nearest_neighbours_A": "1 Cu at 2.48, 1 Sb at 2.53, 2 Cu at 2.57, 1 Cu at 2.58, 1 Sb at 2.60, 1 Cu at 2.61, 2 Cu at 2.62", "height_over_the_clean_slab's_outermost_atom_A": -0.5, "most_displaced_atom_of_the_slab": "Sb, by 4.06 Å, with its neighbours 1 Ru at 2.53, 1 Cu at 2.56, 1 Cu at 2.60, 1 Cu at 2.67 Å", "adatom's_Bader_charge_e": -0.31, "adatom's_Hirshfeld_moment_muB": 0.0, "change_in_the_work_function_eV": 0.08, "atoms_around_the_adatom_A": "Ru 0.00 0.00 0.00; Cu 0.02 2.48 -0.11; Sb -1.37 -1.17 1.78; Cu -1.25 1.23 -1.88; Cu -0.01 -2.57 -0.04; Cu 1.25 -1.27 -1.87; Sb 2.55 0.02 0.50; Cu -1.26 -1.27 -1.90; Cu 1.29 1.25 -1.91; Cu -2.62 0.02 -0.12; Cu -2.50 2.48 -0.14; Cu 2.52 -2.52 -0.14; Cu 2.52 2.54 -0.14; Cu -2.56 -2.50 -0.10; Cu 0.01 -0.01 -3.67"}}, "in_the_other_searches": {"PBEsol": {"lowest site": {"place": "0.3 Å from a fourfold hollow", "nearest_neighbours_A": "1 Cu at 2.38, 2 Cu at 2.48, 1 Sb at 2.49", "size_of_the_adatom's_moment_muB": 1.29}}, "RPBE": {"lowest site": {"place": "0.3 Å from a fourfold hollow", "nearest_neighbours_A": "1 Cu at 2.46, 1 Sb at 2.54, 2 Cu at 2.55", "size_of_the_adatom's_moment_muB": 1.63}}}, "clean_surface": {"work_function_eV": {"r²SCAN+rVV10": 4.53, "PBEsol": 4.47, "RPBE": 4.25}}, "free_atom": {"moment_muB": {"r²SCAN+rVV10": 4.0, "PBEsol": 4.0, "RPBE": 4.0}}, "notes_on_the_results": {"doubts": ["The search in RPBE ended with a site or path that DFT hadn't converged and that might change a barrier.", "The search met a structure in which the atom has gone beneath the surface, or displaced or reacted with its atoms, and which is 2.18 eV lower in r²SCAN+rVV10, 2.48 eV lower in PBEsol and 2.17 eV lower in RPBE. So any barriers are those of a metastable adatom, and the barrier to that structure, which wasn't calculated, may be lower.", "In r²SCAN+rVV10 and RPBE a path between sites that is lower than the hop leads down into a rearranged structure, on the corrected potential. It wasn't counted as a hop, so the atom may well sink or react before it hops, and no rates are given."]}, "run_times": ["r²SCAN+rVV10 relaxation of a bulk metal in the DFT code (1 atoms): 8 s on 8 vCPUs (AMD EPYC).", "r²SCAN+rVV10 relaxation of a clean slab (80 atoms): 393 s on 16 vCPUs (AMD EPYC).", "search for sites and paths on the learned potential PET-MAD-S v1.6.0 (81 atoms): 700 s on 8 vCPUs (AMD EPYC).", "r²SCAN+rVV10 single points that steer the search in the DFT code, 14 runs (81 atoms): 85 to 528 s each on 16 vCPUs (AMD EPYC, AMD EPYC 9755, Intel Xeon).", "search for sites and paths on the learned potential PET-OMat-S v1.0.0, corrected to the DFT points so far, 25 runs (81 atoms): 224 to 1,069 s each on 8 vCPUs (AMD EPYC, Intel Xeon).", "r²SCAN+rVV10 points that settle a minimum, and its search for lower states, in the DFT code, 3 runs (81 atoms): 560 to 1,675 s each on 16 vCPUs (AMD EPYC, Intel Xeon).", "r²SCAN+rVV10 points that settle a saddle, and its search for lower states, in the DFT code, 7 runs (81 atoms): 590 to 2,194 s each on 16 vCPUs (AMD EPYC 9755, Intel Xeon, Intel Xeon 6975P-C).", "r²SCAN+rVV10 single point of a clean slab, with the search for lower states, in the DFT code (80 atoms): 554 s on 16 vCPUs (AMD EPYC).", "r²SCAN+rVV10 states of a free atom in the DFT code (1 atoms): 40 s on 8 vCPUs (AMD EPYC).", "PBEsol relaxation of a bulk metal in the DFT code (1 atoms): 7 s on 8 vCPUs (AMD EPYC).", "PBEsol relaxation of a clean slab, 2 runs (80 atoms): 26 to 384 s each on 16 vCPUs (AMD EPYC).", "PBEsol single point of a clean slab, with the search for lower states, in the DFT code (80 atoms): 380 s on 16 vCPUs (Intel Xeon).", "PBEsol states of a free atom in the DFT code (1 atoms): 14 s on 8 vCPUs (AMD EPYC).", "PBEsol points that settle a minimum, and its search for lower states, in the DFT code, 3 runs (81 atoms): 450 to 876 s each on 16 vCPUs (AMD EPYC, Intel Xeon).", "PBEsol single points that steer the search in the DFT code, 8 runs (81 atoms): 103 to 393 s each on 16 vCPUs (AMD EPYC 9755, Intel Xeon).", "PBEsol points that settle a saddle, and its search for lower states, in the DFT code, 2 runs (81 atoms): 377 to 587 s each on 16 vCPUs (Intel Xeon).", "RPBE relaxation of a bulk metal in the DFT code (1 atoms): 6 s on 8 vCPUs (AMD EPYC).", "RPBE relaxation of a clean slab, 2 runs (80 atoms): 33 to 422 s each on 16 vCPUs (AMD EPYC).", "RPBE single point of a clean slab, with the search for lower states, in the DFT code (80 atoms): 448 s on 16 vCPUs (AMD EPYC).", "RPBE states of a free atom in the DFT code (1 atoms): 16 s on 8 vCPUs (AMD EPYC).", "RPBE points that settle a minimum, and its search for lower states, in the DFT code, 4 runs (81 atoms): 302 to 1,009 s each on 16 vCPUs (AMD EPYC, AMD EPYC 9755, Intel Xeon).", "RPBE single points that steer the search in the DFT code, 9 runs (81 atoms): 82 to 320 s each on 16 vCPUs (AMD EPYC, AMD EPYC 9755, Intel Xeon 6975P-C).", "RPBE points that settle a saddle, and its search for lower states, in the DFT code, 3 runs (81 atoms): 340 to 364 s each on 16 vCPUs (AMD EPYC, AMD EPYC 9755).", "RPBE points that settle a minimum, and its search for lower states, in the DFT code, 2 runs (81 atoms): 40 to 46 s each on one H100.", "RPBE points that settle a saddle, and its search for lower states, in the DFT code, 6 runs (81 atoms): 34 to 72 s each on one H100.", "RPBE single points that steer the search in the DFT code, 4 runs (81 atoms): 11 to 20 s each on one H100.", "r²SCAN+rVV10 points that settle a saddle, and its search for lower states, in the DFT code (81 atoms): 53 s on one H100."]}